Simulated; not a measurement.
{"formula": "CuMoO4", "space_group": "P-1", "property": "surface energy and band edges", "of": {"face": "(0 1 0)", "termination": "O, with O at 0.11 Å, Cu at 0.58 Å, MoO at 1.12 Å and O at 2.00 Å beneath it as cut"}, "method": {"name": "r²SCAN on a slab, with HSE06 for the band edges that are marked so", "program": "dft", "known_error": "Magnets with a gap are untested, and on ten faces of other crystals ionisation energies were on average 0.8 eV too low in r²SCAN and 0.4 eV off in HSE06, and up to 1.7 and 1.1 too low."}, "notes": ["The slab was started in the crystal's magnetic order, and no other was tried at the face.", "The band edges are the crystal's own, and leave out the face's states in the gap.", "The moments are sizes, for each element's outermost atoms, however deep those lie. Each is within a sphere whose radius is about 0.4 of its atom's shortest bond, so a change in that bond at the face changes the value by that alone.", "The cut isn't flat, but goes round some atoms.", "The cut breaks 13.4 Cu–O (1.92 to 2.29 Å) bonds per nm², for the two new faces together.", "The slab's atoms weren't shaken in DFT, so any distortion that orders the orbitals at the face may have been missed. In our tests with a U on six faces whose ions have a choice of orbitals, shaking lowered two surface energies, by 12 and 23%.", "The slab is bare and stoichiometric. A learned potential (PET-OMat) chose its cut and starting positions, from which r²SCAN relaxed it, with its middle held. A reconstruction may have been missed.", "The remaining notes are on the crystal's structure and ground state.", "A real form can lie above another if it is made at high pressure or temperature. DFT can also misrank two forms, as r²SCAN puts rutile above anatase, and hcp Co above bcc.", "r²SCAN can choose the wrong magnetic order, or give one to a crystal that really has none."], "caution": "The crystal's structure or ground state is in some doubt; see the notes after the results.", "values": {"surface_energy_J_per_m2": 0.48, "ionisation_energy_eV": 6.9, "electron_affinity_eV": 5.75, "ionisation_energy_hse06_eV": 8.04, "electron_affinity_hse06_eV": 4.63, "gap_at_face_eV": 1.04, "empty_surface_states_below_conduction_bottom_eV": 0.11, "tensile_surface_stress_averaged_over_directions_N_per_m": 0.3, "outer_atoms_move_out_from_slab_middle_A": {"O": -0.1}, "moment_within_spheres_of_topmost_atoms_μB": {"Cu": 0.51}, "their_moment_within_spheres_in_the_crystal_μB": {"Cu": 0.62}}, "structure": {"cell": {"a": 6.279, "b": 8.024, "c": 9.734, "alpha": 103.87, "beta": 103.17, "gamma": 94.8}, "sites": [["Cu", "2i", 0.0722, 0.4723, 0.1669], ["Cu", "2i", 0.2171, 0.2353, 0.9349], ["Cu", "2i", 0.4049, 0.8044, 0.4949], ["Mo", "2i", 0.0833, 0.1211, 0.3893], ["Mo", "2i", 0.2859, 0.8773, 0.1493], ["Mo", "2i", 0.4334, 0.4603, 0.7249], ["O", "2i", 0.0044, 0.074, 0.7727], ["O", "2i", 0.0436, 0.2835, 0.3065], ["O", "2i", 0.0611, 0.7042, 0.0219], ["O", "2i", 0.1386, 0.8917, 0.5251], ["O", "2i", 0.1979, 0.4545, 0.7957], ["O", "2i", 0.2933, 0.024, 0.0496], ["O", "2i", 0.2912, 0.657, 0.3018], ["O", "2i", 0.3191, 0.2438, 0.5582], ["O", "2i", 0.3459, 0.412, 0.1147], ["O", "2i", 0.3748, 0.0314, 0.344], ["O", "2i", 0.3955, 0.6025, 0.6195], ["O", "2i", 0.4731, 0.2225, 0.8601]], "relaxed_in": "r²SCAN", "starting_structure": "a measured one from the Crystallography Open Database", "slab": {"atoms": 108, "thickness_A": 23.1, "surface_cell": {"a": 6.28, "b": 9.73, "gamma": 76.8}}}, "ground_state": {"method": "r²SCAN", "program": "dft", "energy_above_hull_meV_per_atom": 16, "magnetic_order": "antiferromagnetic", "kind_of_order_is_decided_in_this_method": false}, "notes_on_the_results": {"notes": ["Another cut of this face gives 0.47 J/m².", "The remaining notes are on the crystal's structure and ground state.", "The crystal lies 16 meV per atom above another structure of this formula, a measured one (COD 1535336) in space group P-1 too but with its atoms arranged differently.", "The magnetic order is undecided, since the lowest states are too close to rank with confidence.", "The gap depends on the order: in r²SCAN and on the same k-points, another state, with a net moment of 0.3 μB per formula unit, has a gap that is 0.06 eV narrower.", "Without a U, the gap in r²SCAN of a compound with moments on an open d shell can be several times too narrow."]}, "run_times": {"this_property": ["The learned potential PET-OMat, first guess at the structure, which DFT may not use (36 atoms): 16 s on 4 vCPUs (AMD EPYC).", "The learned potential PET-OMat, screening and relaxations of candidate slabs, 4 runs: from 2.1 min (at most 96 atoms, 1 face) to 18 min (at most 200 atoms, 9 faces) on 16 vCPUs (AMD EPYC), summing to 30 min.", "r²SCAN relaxation in a fixed cell, 10 runs (spin-polarised, cell with vacuum): from 79 s (72 atoms, 6 k-points, 5 steps) to 10 min (108 atoms, 12 k-points, 9 steps) on 16 vCPUs (AMD EPYC), summing to 40 min.", "r²SCAN single point, 18 runs (spin-polarised): from 38 s (36 atoms, 32 k-points) to 6.6 min (108 atoms, 15 k-points, cell with vacuum) on 16 vCPUs, summing to 42 min.", "r²SCAN single point with band energies, 6 runs (spin-polarised): from 30 s (36 atoms, 20 k-points, bands at 1 k-point) to 9.1 min (108 atoms, 20 k-points, bands at 20 k-points, cell with vacuum) on 16 vCPUs (AMD EPYC), summing to 36 min.", "HSE06 single point with band energies (36 atoms, 20 k-points, bands at 7 k-points, spin-polarised): 2.6 min on 32 vCPUs (AMD EPYC).", "HSE06 single point, 3 runs (72 atoms, spin-polarised, cell with vacuum): from 64 min (4 k-points) to 96 min (6 k-points) on 32 vCPUs (AMD EPYC), summing to 3.9 h.", "HSE06 single point, unfinished, 2 runs (72 atoms, spin-polarised, cell with vacuum): 5.0 h (4 k-points) and 5.0 h (6 k-points) on 16 vCPUs (AMD EPYC).", "HSE06 single point, with its SCF unconverged (72 atoms, 6 k-points, spin-polarised, cell with vacuum): 12 min on 32 vCPUs (AMD EPYC).", "Together these used 331 vCPU-hours.", "These runs were for 5 cuts of its faces together."]}}